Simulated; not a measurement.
{"formula": "CaFe3(CO3)4", "space_group": "R3", "property": "effective masses", "method": {"name": "r²SCAN+U without spin–orbit coupling or phonons, as the bare bands' conductivity masses, averaged over each edge's carriers at 300 K", "program": "The DFT code and BoltzTraP2 26.3.1"}, "notes": ["A carrier's mass is the harmonic mean over directions.", "The distance to the next band is the least at one k-point, among the states within 0.1 eV of the edge.", "The masses are averaged over magnetic domains.", "The moments are held in their order, which a real crystal may have lost at 300 K. Another order, even of nearly the same energy, can halve or double a heavy mass.", "Values are capped at 50 mₑ. A heavier mass is only rough, and the interpolation's noise can make it far too light.", "These masses can depend strongly on the U, and with the same U two codes differed by a quarter in one of our tests. Real carriers in such a crystal may hop as small polarons, which are left out.", "The remaining notes are on the crystal's structure and ground state.", "In our tests on oxides, the gap in r²SCAN with a U missed measured ones by 0.5 eV on average, and was about as often too wide as too narrow.", "r²SCAN+U can choose the wrong magnetic order, or give one to a crystal that really has none.", "With a U, an order of the d orbitals can distort a crystal far more than it really does."], "caution": "Some of these results are doubtful; see the notes after them.", "structure": {"cell": {"a": 9.598, "c": 7.982}, "sites": [["Ca", "3a", 0, 0, 0], ["Fe", "9b", 0.0066, 0.5422, 0.0175], ["C", "3a", 0, 0, 0.519], ["C", "9b", 0.1264, 0.3337, 0.8533], ["O", "9b", 0.0151, 0.6, 0.5403], ["O", "9b", 0.1288, 0.4531, 0.4991], ["O", "9b", 0.1346, 0.1331, 0.5192], ["O", "9b", 0.1405, 0.4733, 0.8568]], "relaxed_in": "r²SCAN+U (U = 2.5 eV on Fe)", "starting_structure": "a calculated one from the Alexandria database"}, "values": {"electron_mass_mₑ": 7.6, "electron_masses_by_direction_mₑ": {"in the ab plane": 7.0, "along c": 9.3}, "electron_density_of_states_mass_mₑ": 7.6, "effective_density_of_conduction_states_at_300_K_per_cm3": 5.3e+20, "distance_to_the_next_conduction_band_of_its_spin_eV": 0.02, "hole_mass_mₑ": "over 50", "hole_masses_by_direction_mₑ": {"in the ab plane": "over 50", "along c": "over 50"}, "hole_density_of_states_mass_mₑ": 27, "effective_density_of_valence_states_at_300_K_per_cm3": 3.6e+21, "distance_to_the_next_valence_band_of_its_spin_eV": 0.0}, "ground_state": {"method": "r²SCAN+U", "program": "dft", "energy_above_hull_meV_per_atom": 18, "magnetic_order": "antiferromagnetic"}, "notes_on_the_results": {"notes": ["Holes: 150 mₑ in the ab plane and 130 along c, with a harmonic mean of 140. Their density-of-states mass, with all bands and valleys, is 27.4 mₑ. At the edge's own wavevector, the next band of its spin lies 0.06 eV lower. Among the states within 0.1 eV of the edge, that vertical distance falls to zero.", "The magnetic cell is twice as large as the crystal's primitive cell. That folds the bands, so the next band can be the same one, brought from another wavevector.", "The remaining notes are on the crystal's structure and ground state.", "The crystal's relaxation began in space group R32 with 20 atoms in the primitive cell, and didn't keep that symmetry."], "on_the_method": {"known_error": "We have no test on magnets or on bands as narrow as its electrons' and holes', whose masses depend strongly on the functional and the U, and whose real carriers often hop as small polarons."}}, "run_times": {"this_property": ["r²SCAN+U single point with band energies, 5 runs (40 atoms, 88 k-points, spin-polarised): from 63 s (bands at 1 k-point) to 6.5 min (bands at 320 k-points) on 16 vCPUs (AMD EPYC), summing to 22 min.", "BoltzTraP2, band interpolation and Boltzmann transport (40 atoms, 18 bands, 338 irreducible k-points): 6 s on 4 vCPUs (AMD EPYC).", "Together these used 6.0 vCPU-hours."]}}